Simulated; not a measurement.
{"formula": "BiScV2O8", "space_group": "P-3m1", "property": "dielectric response", "method": {"name": "r²SCAN perturbation theory, at 0 K", "program": "dft", "known_error": "In our tests of r²SCAN on salts of Pb or Bi, without spin–orbit coupling, no electronic permittivity under 10 was compared with a measurement."}, "notes": ["The indices and the reflectance, at normal incidence, hold well below the gap and above the vibrations, and the polarisability is by Clausius and Mossotti's relation. A single permittivity is a mean over directions, and the single index and the reflectance follow from the mean electronic permittivity. The principal indices are listed lowest first, and the birefringence is their spread.", "Tensors have x along a and y in the plane of a and b, and a Born tensor is that of the atom at its site's listed position, with a row for each direction of the field. An element's sites are numbered in the structure's order.", "The listed frequencies are harmonic, at Γ and transverse, with each degenerate set given once, and a negative one is imaginary. Stability away from Γ wasn't calculated.", "The remaining notes are on the crystal's structure and ground state.", "With spin–orbit coupling a gap in r²SCAN is usually too narrow, so it needn't be nearer the real one than the gap without."], "values": {"static_permittivity": null, "electronic_permittivity": 4.35, "ionic_permittivity": null, "refractive_index": 2.09, "principal_refractive_indices": [1.981, 2.137, 2.137], "birefringence": 0.156, "reflectance_below_the_gap": 0.124, "electronic_polarisability_Å3_per_formula_unit": 22.2, "static_permittivity_tensor": null, "electronic_permittivity_tensor": [[4.57, 0, 0], [0, 4.57, 0], [0, 0, 3.92]], "born_charges_e": [{"site": "Bi", "mean": 4.7, "tensor": [[4.57, 0, 0], [0, 4.57, 0], [0, 0, 4.96]]}, {"site": "Sc", "mean": 5.06, "tensor": [[4.39, 0, 0], [0, 4.39, 0], [0, 0, 6.41]]}, {"site": "V", "mean": 4.05, "tensor": [[4.99, 0, 0], [0, 4.99, 0], [0, 0, 2.17]]}, {"site": "O1", "mean": -1.08, "tensor": [[-0.75, 0, 0], [0, -0.75, 0], [0, 0, -1.73]]}, {"site": "O2", "mean": -2.62, "tensor": [[-3.96, 1.83, 0.49], [1.83, -1.85, -0.28], [0.49, -0.28, -2.04]]}], "infrared_active_frequencies_cm-1": [-64, 36, 108, 247, 308, 322, 364, 386, 704, 837, 984], "permittivity_that_each_adds": null, "other_optical_frequencies_cm-1": [120, 130, 154, 181, 210, 352, 408, 433, 734, 906, 979], "highest_polar_longitudinal_frequency_cm-1": 1001}, "structure": {"cell": {"a": 5.624, "c": 6.443}, "sites": [["Bi", "1a", 0, 0, 0], ["Sc", "1b", 0, 0, 0.5], ["V", "2d", "1/3", "2/3", 0.2072], ["O", "2d", "1/3", "2/3", 0.9558], ["O", "6i", 0.1615, 0.8385, 0.2845]], "relaxed_in": "r²SCAN", "starting_structure": "a calculated one from the Alexandria database"}, "ground_state": {"method": "r²SCAN", "program": "dft", "energy_above_hull_meV_per_atom": 84, "magnetic_order": "none"}, "notes_on_the_results": {"notes": ["The static permittivity is too unsure to count as a result. A vibration at Γ is imaginary, at 64i cm⁻¹, so in r²SCAN the crystal would distort, unless zero-point motion or heat holds it. The ions' response holds only at a minimum. Moving the atoms along the vibration at 64i cm⁻¹ would lower the space group to Cm or C2, or further, depending on how its components are combined. From the electrons and the real vibrations alone, the static permittivity would be 18.8 in the plane of a and b and 169 along c, with a mean of 68.8.", "The lowest optical vibration's kinetic energy is 65% O and 26% Bi, and the highest one's 79% O and 20% V.", "By site, the lowest vibration's kinetic energy is 39% O1, 26% Bi and 26% O2.", "The structure's symmetry forbids piezoelectricity.", "The remaining notes are on the crystal's structure and ground state.", "Without spin–orbit coupling, a wide gap in r²SCAN of an oxide of Bi is typically within about 10% of the measured edge of absorption."]}, "run_times": {"this_property": ["r²SCAN DFPT Γ-point phonons, permittivity and Born charges with their ground state (12 atoms, 4×4×4 k-mesh, further k-points of its own for the field's response): 25 s on 16 vCPUs (Intel Xeon)."]}}